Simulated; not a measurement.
{"formula": "Cs2NaFeH6", "space_group": "P-3m1", "property": "effective masses", "method": {"name": "r²SCAN without spin–orbit coupling or phonons, as the bare bands' conductivity masses, averaged over each edge's carriers at 300 K", "program": "The DFT code and BoltzTraP2 26.3.1"}, "notes": ["A carrier's mass is the harmonic mean over directions.", "The distance to the next band is the least at one k-point, among the states within 0.1 eV of the edge.", "The masses are averaged over magnetic domains.", "The moments are held in their order, which a real crystal may have lost at 300 K. Another order, even of nearly the same energy, can halve or double a heavy mass.", "Values are capped at 50 mₑ. A heavier mass is only rough, and the interpolation's noise can make it far too light.", "The remaining notes are on the crystal's structure and ground state.", "r²SCAN can choose the wrong magnetic order, or give one to a crystal that really has none.", "r²SCAN puts the magnetic metals Cr, Fe and Co too low in energy beside many of their compounds, so this crystal's energy above the hull may be too high."], "caution": "Some of these results are doubtful; see the notes after them.", "structure": {"cell": {"a": 6.245, "c": 5.502}, "sites": [["Cs", "2d", "1/3", "2/3", 0.2948], ["Na", "1a", 0, 0, 0], ["Fe", "1b", 0, 0, 0.5], ["H", "6i", 0.1223, 0.8777, 0.6706]], "relaxed_in": "r²SCAN", "starting_structure": "a guess, made by putting other elements into another crystal's structure, and relaxing or resizing it with learned potentials"}, "values": {"electron_mass_mₑ": 6.1, "electron_masses_by_direction_mₑ": {"in the ab plane": 4.4, "along c": 30}, "electron_density_of_states_mass_mₑ": 8.1, "effective_density_of_conduction_states_at_300_K_per_cm3": 5.8e+20, "distance_to_the_next_conduction_band_of_its_spin_eV": 0.44, "hole_mass_mₑ": "over 50", "hole_masses_by_direction_mₑ": {"in the ab plane": 48, "along c": "over 50"}, "hole_density_of_states_mass_mₑ": 22, "effective_density_of_valence_states_at_300_K_per_cm3": 2.6e+21, "distance_to_the_next_valence_band_of_its_spin_eV": 0.1}, "ground_state": {"method": "r²SCAN", "program": "dft", "energy_above_hull_meV_per_atom": 1, "magnetic_order": "antiferromagnetic", "kind_of_order_is_decided_in_this_method": false}, "notes_on_the_results": {"notes": ["Holes: 47.9 mₑ in the ab plane and 290 along c, with a harmonic mean of 66. Their density-of-states mass, with all bands and valleys, is 22.1 mₑ. At the edge's own wavevector, the next band of its spin lies 0.17 eV lower. Among the states within 0.1 eV of the edge, that vertical distance falls to about 0.10 eV.", "The gap of these bands, 1.26 eV, is well under HSE06's, 3.32, but HSE06 can overstate the gaps of such compounds, so either may be the nearer.", "The magnetic cell is twice as large as the crystal's primitive cell. That folds the bands, so the next band can be the same one, brought from another wavevector.", "The remaining notes are on the crystal's structure and ground state.", "The magnetic order is undecided, since the lowest states are too close to rank with confidence.", "In its magnetic order, a distortion strains the crystal by up to 0.3% and shifts atoms by up to 0.04 Å, which is averaged out in the structure that is given.", "Without a U, the gap in r²SCAN of a compound with moments on an open d shell can be several times too narrow."], "on_the_method": {"known_error": "We have no test on magnets or on bands as narrow as its electrons' and holes', whose masses depend strongly on the functional, and whose real carriers often hop as small polarons."}}, "run_times": {"this_property": ["r²SCAN single point with band energies, 5 runs (20 atoms, 96 k-points, spin-polarised): from 14 s (bands at 50 k-points) to 41 s (bands at 320 k-points) on 16 vCPUs (Intel Xeon), summing to 2.4 min.", "BoltzTraP2, band interpolation and Boltzmann transport (20 atoms, 8 bands, 241 irreducible k-points): 5 s on 4 vCPUs (Intel Xeon).", "Together these used 38 vCPU-minutes."]}}